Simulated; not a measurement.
{"formula": "CaNi4Sn2", "space_group": "I4/mcm", "property": "dilute substitutional solute", "of": {"solute": "V"}, "method": {"name": "r²SCAN supercell, relaxed in a fixed cell and corrected for its strain", "program": "dft", "known_error": "In pure non-magnetic metals, plain r²SCAN missed 22 measured heats of solution by 0.13 eV on average and up to 0.5, 32 changes of volume by 0.6 Å³ and up to 3.8, with transition metals' the worst, and 18 bindings with a vacancy by 0.07 eV and up to 0.2, and all three heats at saturation were 0.3 to 0.7 eV too high; no compound was checked."}, "notes": ["One atom of V took the place of one of Sn or Ni or Ca in a supercell of 56 atoms that repeats every 10.8 Å, and the atoms were relaxed in the fixed cell. Each of three unlike sites was calculated.", "The values leave out spin–orbit coupling."], "caution": "Some of these results are doubtful; see the notes after them.", "structure": {"cell": {"a": 7.652, "c": 7.774}, "sites": [["Ca", "4a", 0, 0, 0.25], ["Ni", "16l", 0.1388, 0.6388, 0.1645], ["Sn", "8h", 0.341, 0.841, 0]], "relaxed_in": "r²SCAN", "starting_structure": "a calculated one from the Materials Project"}, "values": {"replaces": "Sn", "heat_of_solution_from_its_element_eV": 0.11, "chemical_potential_of_the_replaced_atom_for_that_heat_from_its_element_eV": -0.72, "heat_of_solution_at_saturation_eV": 1.0, "change_of_volume_Å3_per_solute_atom": -7.6}, "ground_state": {"method": "r²SCAN", "program": "dft", "energy_above_hull_meV_per_atom": 0, "magnetic_order": "none"}, "notes_on_the_results": {"notes": ["Its heat of solution on Sn is 0.11 eV, counted from bcc V (space group Im-3m). That is for the growth of the host that favours the solute most, with a chemical potential, counted from the element at 0 K, of −0.72 eV for Sn, in equilibrium with elemental Ni and solid CaSn from the Materials Project. The heat would be 0.65 eV on Ni and 1.28 eV on Ca, in the growth that favours each. So those differences needn't be site preferences. The V prefers the site of Sn to that of Ni by 0.61 eV where the host is grown poorest in Sn, the site of Sn to that of Ni by 0.25 eV where it is poorest in Ni, and the site of Sn to that of Ni by 0.43 eV where it is poorest in Ca. At saturation the heat on Sn is 1.00 eV, with chemical potentials, counted from the elements at 0 K, of −0.89 eV for V and −0.72 eV for Sn, in equilibrium with elemental Ni, solid CaSn from the Materials Project and solid VNi₃ from the Materials Project. The higher the heat at saturation, the less dissolves.", "With the V on Sn, relaxing moves the nearest atoms: 8 Ni by 0.02 to 0.35 Å inwards. The V ends 0.31 Å off the site, and as nearest neighbours has 8 Ni at 2.42 to 2.55 Å. By the cell's stress and the host's bulk modulus, each atom of V would shrink the crystal by 7.6 Å³, or 47% of a mean atom's volume. For the fixed cell's strain, 0.02 eV has been taken off its energy there. The V has next to no moment.", "On Ni the V would change the volume by +7.4 Å³, has a moment of 1.56 μB, and has 5 Ni at 2.42 to 2.77 Å and 4 Sn at 2.71 to 2.74 Å. On Ca it would change the volume by −8.1 Å³, has a moment of 2.70 μB, and has 8 Ni at 2.88 to 3.00 Å and 8 Sn at 3.35 to 3.58 Å.", "No site between the atoms was calculated. Each cell was relaxed again after the V had been pushed 0.3 Å off its place, so that no symmetry could hold it. That lowered the cell's energy by 0.04 eV for the lone V on Ca, and the results above are for that form. A lower form may still have been missed. Zero-point motion and the entropy of vibrations are left out."]}, "run_times": {"this_property": ["Choice of a supercell: 2 s on 16 vCPUs (AMD EPYC).", "r²SCAN single point, 14 runs: from 41 s (56 atoms, 16 k-points, spin-polarised) to 24 min (56 atoms, 200 k-points, spin-polarised) on 16 vCPUs (AMD EPYC), summing to 65 min.", "r²SCAN relaxation in a fixed cell, 13 runs (56 atoms, 16 k-points): from 25 s (4 steps) to 4.7 min (spin-polarised, 7 steps) on 16 vCPUs, summing to 21 min.", "Together these used 23 vCPU-hours.", "Its runs, timed or not, include those on the perfect crystal, but not any shared ones behind its elements' energies and its competing phases."]}}